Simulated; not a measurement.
{"formula": "CsK2Ho(PO4)2", "space_group": "P-3m1", "property": "point defect", "of": {"defect": "Ho vacancy"}, "method": {"name": "r²SCAN supercell at one k-point, searched from several starting structures in PBEsol, corrected for its size, and set against HSE06's band edges", "program": "VASP 6.6.1, with our DFT code for the band edges and the permittivity, and pydefect 0.10.1 for the correction"}, "notes": ["Charges from +1 to −3 were calculated, in a supercell of 56 atoms whose images lie 9.8 Å apart. There, at one mean-value k-point, away from Γ, VASP relaxed seven defect structures with PBEsol, and then, with r²SCAN, the best at each charge that the defect held. A relaxation stops, often at its first step in the second functional, once it is predicted to gain under 4 meV more in the first or 8 meV in the second, and that gain is counted. One that runs out of steps may have up to 50 meV left. The size correction (after Kumagai and Oba) uses a static permittivity of 8.0 to 8.7 by axis.", "The remaining notes are on the crystal's structure and ground state.", "Ho is calculated as trivalent, with its 4f electrons held in the core, so their moment and levels are left out. Its PAW file is pslibrary's, regenerated with an added f projector that was set by agreement with VASP.", "The gap in r²SCAN is usually too narrow, but the 4f levels that are left out, above all Pr's and Tb's, can really lie inside a wide gap, and make the real one narrower still."], "caution": "Some of these results are doubtful; see the notes after them.", "structure": {"cell": {"a": 5.651, "c": 7.955}, "sites": [["Cs", "1a", 0, 0, 0], ["K", "2d", "1/3", "2/3", 0.254], ["Ho", "1b", 0, 0, 0.5], ["P", "2d", "1/3", "2/3", 0.7313], ["O", "2d", "1/3", "2/3", 0.9214], ["O", "6i", 0.1849, 0.8151, 0.6624]], "relaxed_in": "r²SCAN", "starting_structure": "a measured one from the Crystallography Open Database"}, "values": {"stable_charges": null, "transition_levels": null, "formation_energy_with_fermi_level_at_valence_band_top_eV": null, "formation_energy_with_fermi_level_in_mid_gap_eV": null}, "ground_state": {"method": "r²SCAN", "program": "our DFT code", "energy_above_hull_meV_per_atom": 0, "magnetic_order_without_4f_moments": "none"}, "notes_on_the_results": {"notes": ["The band edges are HSE06's, by our DFT code, 6.8 eV apart. Aligned by the mean electrostatic potential, HSE06's valence-band top lies 0.81 eV below r²SCAN's, and its conduction-band bottom 0.18 eV above r²SCAN's, whose gap is 5.81 eV with the supercell's settings. The 4f electrons of Ho are held in the core, so any band edge, level or trapping that they would bring is left out. Unless it is said below, a deep level stays put while those edges move, so its depth changes by that edge's shift.", "The defect's levels aren't settled, since at a charge of −1 and −3 the whole cell rearranged. Started from the same rearrangement, the perfect supercell gains nothing that matters in PBEsol, so the rearrangement is the defect's own, and reaches too far for this cell.", "These further numbers aren't settled. States at a charge of −1 and −3 aren't counted, since the whole cell rearranged. If they are counted, then by r²SCAN's own states, at −1 and −3, (−1/−3) lies 1.60 eV above the valence-band top. The formation energy in mid-gap is then −0.20 eV, under the conditions of growth that favour the defect most."], "on_the_method": {"known_error": "This sort of defect wasn't checked systematically, but donors' levels deeper than 0.1 eV were 0.4 eV from measured ones on average, and anion vacancies' 0.6 eV; formation energies were 0.5 eV off for Schottky and Frenkel pairs, nearly all in halides, and a like calculation of neutral oxygen vacancies was 0.8 eV off."}}, "run_times": {"this_property": ["Our DFT code, r²SCAN single point (14 atoms, 48 k-points): 7 s on 4 vCPUs (AMD EPYC).", "Our DFT code, HSE06 single point with band energies (14 atoms, 36 k-points, bands at 1 k-point): 33 s on 16 vCPUs (AMD EPYC).", "Our DFT code, r²SCAN single point with band energies (14 atoms, 100 k-points, bands at 4 k-points): 12 s on 4 vCPUs (AMD EPYC).", "Our DFT code, r²SCAN DFPT Γ-point phonons, permittivity and Born charges with their ground state (14 atoms, 48 k-points): 2.5 min on 16 vCPUs (AMD EPYC).", "pydefect, finite-size charge corrections, 9 runs: 2 to 3 s each on 4 vCPUs, summing to 23 s.", "Its runs, timed or not, include those on the perfect crystal, and any on an element, but not those behind its hull of competing phases."]}}